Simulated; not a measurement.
{"material": "amorphous SiO₂/largely crystalline HfO₂ with an oxide layer of Pm, at 3.6×10¹⁴ cations/cm²", "family": "thinner and thicker dipole layers between amorphous silica and largely crystalline hafnia", "design": {"dopant": "Pm", "codopant": null, "share": 50, "cations": 4}, "added_cations_1e14_per_cm2": {"Pm": 3.63}, "method": "Learned potentials made this structure. NEP89 quenched the two films, and PET-MAD relaxed them, and then, with every mass set to 25 u, melted the middle of the stack at 5000 K, held it at 3200 K for 4.5 ps, cooled it to 1400 K in 9 ps and then to 100 K, and relaxed it. r²SCAN in our DFT code at 500 eV (PAW, Γ point, dipole correction) then relaxed it for up to 12 steps, towards 0.12 eV/Å. Atoms tagged 0 stayed where the potentials put them, and those tagged 2 moved as one body. The undoped stacks' and crystalline oxides' values were calculated beforehand in our DFT code, with the same PAW files. A threshold shift is the vacuum step of a blank, which is the same stack with a layer of HfO₂, less this stack's. The learned potential is poor for open 4f shells, so it melted La in place of Pm, and only the DFT relaxation tells the two apart. There Pm is trivalent, with its 4f electrons held in the core, so their levels are left out of the gap. The blank's layer has as many cations as this one. What HSE06 adds to the blank is taken from a blank with eight. No cell was tested for whether bonds still join the silica to the hafnia.", "check_against_measurements": "At this dose the method failed its check. With La, Al and Y, mean shifts from the blank were 0.165 V off, where predicting no shift gives 0.166, though the three came out in the measured order. From the stack with no layer, which wasn't the check's zero, they were 0.05 V off. The measured values were interpolated or scaled from other doses, and the other elements and quantities are unchecked at this one. No measured shift was compared for Pm.", "limits": "There is no silicon channel, gate metal or fixed charge, and the layer was put at the interface by hand. The potentials have no explicit long-range electrostatics. PET-MAD's energies favour large dipoles more than r²SCAN's do, so it probably exaggerates differences between layers. The slab's free faces can set its gap. The melt's height is fixed by an assumed volume for each oxide, which the added thickness mostly repeats.", "note": "This is one small glass. Its step scatters from glass to glass by 0.6 to 1.2 V, depending on the layer, so only the mean of many is a prediction. A state's shares are as our DFT code divides it among the atoms, and another division would give other shares.", "caution": "Some of these results are doubtful; see the notes after them.", "zero_of_the_shifts": "The blank only adds HfO₂ to HfO₂, which should shift nothing, yet its vacuum step lies 0.21 ± 0.05 V from that of the stack with no layer, for an unknown cause. So the zero of these shifts is unsure by about that much, and those from the blank were mostly more negative than the measured ones.", "threshold_shift_of_all_cells_V": {"mean": -0.421, "standard_error": 0.082, "cells": 128, "mean_from_the_stack_with_no_layer": -0.207}, "r2SCAN": {"vacuum_step_hafnia_less_silica_eV": -1.029, "slab_gap_eV": 4.371, "highest_filled_state_shares": {"O": 0.94, "Si": 0.0, "Hf": 0.04, "Pm": 0.01}, "lowest_empty_state_shares": {"O": 0.42, "Si": 0.0, "Hf": 0.57, "Pm": 0.01}, "threshold_shift_V": -0.054, "largest_force_left_eV_per_angstrom": 0.286, "dopants": {"Pm": {"effective_coordination_number": 5.05, "oxygen_bond_angstrom": 2.353, "share_of_its_oxygens_on_Si": 0.45, "share_of_its_oxygens_on_Hf": 0.7}}, "Si_O_Si_bridges": 42, "oxygens_on_one_Si": 11, "O_O_bonds": 0}, "structure_from_the_learned_potentials": {"cell_angstrom": [10.5, 10.5, 28.0], "elements": "O O Si Si Si Si O Si O O O Si O O O O O O O O Si Si Si Si O O O O O O O Si O O O O O O Si O Si O O O Si Si Si Si O O Si Si Si O O O Si O O O O O O Si Si Si O O O O O O Hf O O O Hf O Hf O O Hf Hf O Hf O O O O Hf O Hf Hf O O O O O O O O O O O O O O O O Hf O O Hf Hf O Hf O O O O Hf Hf Hf O Hf Hf Hf Hf O O O O O O Hf O O O O Hf Hf O O Hf O O Pm Pm O O Pm Pm O O", "tags": "0100001111100111010100100100001000100110110110111110111110110001001100001121112222212221222111221122212121111112122221121212122112112221121121211111111111", "positions_angstrom": [[1.488, 1.186, 6.933], [3.394, 1.051, 10.217], [5.208, 3.607, 6.277], [2.001, 6.512, 8.498], [0.108, 1.765, 7.627], [2.524, 10.424, 6.707], [9.005, 2.447, 10.824], [6.963, 10.467, 12.433], [3.944, 4.819, 12.571], [4.306, 7.357, 11.379], [6.385, 1.13, 13.319], [10.142, 4.735, 7.927], [2.964, 9.984, 8.225], [9.245, 8.804, 10.862], [4.743, 9.405, 9.953], [5.723, 9.507, 15.425], [0.076, 7.246, 5.133], [8.323, 7.274, 12.858], [6.92, 10.474, 6.145], [5.847, 9.196, 12.426], [5.449, 0.636, 6.479], [6.545, 5.991, 6.418], [4.762, 5.638, 11.543], [3.738, 6.014, 6.142], [5.057, 3.62, 7.893], [6.78, 3.9, 9.908], [7.717, 6.801, 5.662], [5.443, 2.107, 5.8], [2.614, 6.814, 5.309], [1.752, 9.341, 5.775], [2.158, 7.183, 9.934], [5.653, 4.68, 8.956], [9.348, 0.839, 7.118], [1.266, 7.563, 7.501], [6.847, 8.025, 10.246], [9.539, 5.99, 7.106], [3.376, 6.123, 7.727], [2.502, 9.357, 11.509], [8.337, 3.89, 10.418], [9.103, 8.836, 6.248], [5.509, 8.505, 11.002], [0.355, 1.79, 9.182], [10.342, 3.314, 7.147], [8.371, 9.898, 13.106], [7.65, 5.762, 12.701], [9.23, 7.217, 6.062], [2.443, 0.518, 11.492], [9.682, 7.804, 16.41], [4.553, 5.205, 9.998], [9.157, 4.503, 9.177], [0.15, 2.208, 10.736], [4.172, 0.146, 9.104], [2.613, 7.781, 11.334], [8.545, 4.813, 11.754], [0.098, 8.534, 13.357], [2.09, 6.948, 12.576], [9.244, 8.602, 12.521], [7.96, 9.428, 8.342], [0.846, 0.874, 11.417], [7.303, 0.036, 10.8], [6.523, 4.466, 5.851], [3.907, 4.44, 5.714], [3.986, 0.092, 5.959], [7.922, 9.245, 9.97], [1.427, 7.761, 5.885], [8.323, 10.082, 6.916], [7.236, 5.36, 14.174], [6.278, 6.004, 11.856], [5.176, 6.732, 5.951], [1.083, 5.178, 8.538], [6.45, 5.825, 8.069], [5.37, 0.556, 8.098], [7.602, 1.784, 18.678], [0.716, 8.253, 16.214], [7.505, 4.239, 21.045], [0.552, 4.913, 17.268], [5.74, 9.808, 17.384], [9.225, 0.511, 19.27], [7.506, 8.02, 22.424], [0.51, 6.773, 20.842], [4.006, 4.244, 21.054], [5.756, 5.355, 21.328], [4.004, 8.023, 22.429], [9.553, 3.047, 15.217], [5.756, 0.111, 21.336], [0.506, 4.244, 21.054], [9.255, 1.474, 22.816], [4.084, 5.61, 17.129], [2.255, 1.479, 22.824], [4.005, 2.775, 22.448], [5.756, 1.476, 22.814], [0.538, 6.318, 18.729], [7.644, 6.756, 18.742], [2.025, 5.899, 15.128], [2.256, 9.171, 22.86], [2.256, 3.923, 22.867], [9.35, 6.369, 15.744], [2.82, 9.174, 15.237], [9.252, 3.919, 22.866], [0.508, 9.498, 21.044], [3.998, 1.526, 20.861], [5.738, 2.943, 19.099], [2.254, 6.728, 22.807], [2.294, 0.286, 19.146], [7.504, 1.521, 20.859], [9.207, 5.456, 19.242], [3.907, 0.472, 17.064], [4.304, 3.071, 16.975], [7.306, 5.645, 17.1], [5.75, 4.291, 17.641], [8.701, 8.892, 15.756], [3.994, 6.774, 20.843], [1.671, 7.736, 14.471], [0.507, 8.021, 22.429], [5.758, 9.167, 22.856], [2.256, 0.117, 21.342], [7.506, 9.494, 21.037], [1.899, 7.825, 18.432], [0.654, 0.363, 17.008], [4.004, 9.498, 21.044], [2.268, 9.511, 17.25], [0.505, 2.774, 22.448], [3.93, 1.788, 18.638], [9.257, 6.724, 22.796], [0.498, 1.482, 18.677], [9.256, 5.355, 21.328], [2.255, 5.361, 21.333], [3.794, 6.83, 18.712], [5.731, 0.408, 19.163], [5.759, 3.921, 22.866], [3.055, 1.095, 12.84], [2.326, 5.459, 19.242], [5.754, 6.727, 22.794], [0.507, 1.526, 20.861], [7.506, 2.772, 22.444], [9.507, 2.725, 18.048], [7.33, 3.186, 17.066], [9.254, 9.164, 22.854], [2.408, 3.129, 15.09], [9.103, 4.292, 16.593], [9.257, 0.111, 21.337], [5.736, 5.805, 19.188], [7.504, 6.767, 20.84], [2.481, 4.241, 16.652], [4.146, 8.584, 17.887], [2.117, 2.776, 18.262], [9.102, 0.807, 15.577], [6.924, 7.41, 15.259], [7.402, 0.57, 17.111], [6.792, 8.174, 17.728], [4.344, 0.863, 14.625], [1.826, 4.298, 13.226], [0.895, 3.481, 11.317], [9.501, 7.651, 18.047]]}, "structure_after_r2SCAN": {"cell_angstrom": [10.5, 10.5, 28.0], "elements": "O O Si Si Si Si O Si O O O Si O O O O O O O O Si Si Si Si O O O O O O O Si O O O O O O Si O Si O O O Si Si Si Si O O Si Si Si O O O Si O O O O O O Si Si Si O O O O O O Hf O O O Hf O Hf O O Hf Hf O Hf O O O O Hf O Hf Hf O O O O O O O O O O O O O O O O Hf O O Hf Hf O Hf O O O O Hf Hf Hf O Hf Hf Hf Hf O O O O O O Hf O O O O Hf Hf O O Hf O O Pm Pm O O Pm Pm O O", "tags": "0100001111100111010100100100001000100110110110111110111110110001001100001121112222212221222111221122212121111112122221121212122112112221121121211111111111", "positions_angstrom": [[1.488, 1.186, 6.933], [3.383, 1.065, 10.19], [5.208, 3.607, 6.277], [2.001, 6.512, 8.498], [0.108, 1.765, 7.627], [2.524, 10.424, 6.707], [8.978, 2.485, 10.857], [6.898, 10.564, 12.331], [3.841, 4.845, 12.547], [4.304, 7.376, 11.412], [6.276, 1.269, 13.11], [10.142, 4.735, 7.927], [2.964, 9.984, 8.225], [9.235, 8.866, 10.784], [4.721, 9.377, 9.922], [5.718, 9.724, 15.24], [0.076, 7.246, 5.133], [8.298, 7.392, 12.806], [6.92, 10.474, 6.145], [5.808, 9.265, 12.401], [5.449, 0.636, 6.479], [6.545, 5.991, 6.418], [4.757, 5.659, 11.605], [3.738, 6.014, 6.142], [5.057, 3.62, 7.893], [6.776, 3.906, 9.911], [7.717, 6.801, 5.662], [5.443, 2.107, 5.8], [2.614, 6.814, 5.309], [1.752, 9.341, 5.775], [2.192, 7.217, 9.903], [5.653, 4.68, 8.956], [9.348, 0.839, 7.118], [1.266, 7.563, 7.501], [6.831, 8.012, 10.269], [9.539, 5.99, 7.106], [3.376, 6.123, 7.727], [2.509, 9.393, 11.49], [8.329, 3.922, 10.419], [9.103, 8.836, 6.248], [5.489, 8.523, 11.001], [0.321, 1.845, 9.183], [10.342, 3.314, 7.147], [8.291, 9.982, 12.991], [7.72, 5.831, 12.758], [9.23, 7.217, 6.062], [2.401, 0.557, 11.451], [9.678, 8.344, 16.285], [4.629, 5.273, 10.037], [9.157, 4.511, 9.174], [0.124, 2.236, 10.748], [4.172, 0.146, 9.104], [2.617, 7.821, 11.303], [8.518, 4.918, 11.706], [0.084, 8.69, 13.22], [2.01, 7.004, 12.508], [9.212, 8.726, 12.434], [7.96, 9.428, 8.342], [0.795, 0.863, 11.37], [7.223, 0.065, 10.698], [6.523, 4.466, 5.851], [3.907, 4.44, 5.714], [3.986, 0.092, 5.959], [7.88, 9.255, 9.943], [1.427, 7.761, 5.885], [8.323, 10.082, 6.916], [7.591, 5.437, 14.288], [6.218, 6.008, 12.143], [5.176, 6.732, 5.951], [1.083, 5.178, 8.538], [6.45, 5.825, 8.069], [5.37, 0.556, 8.098], [7.545, 2.207, 18.406], [0.74, 8.627, 16.052], [7.424, 4.616, 20.796], [0.379, 5.271, 17.004], [5.736, 10.181, 17.184], [9.137, 0.912, 19.028], [7.424, 8.397, 22.175], [0.429, 7.15, 20.594], [3.924, 4.622, 20.806], [5.675, 5.733, 21.079], [3.922, 8.4, 22.181], [9.578, 3.479, 14.802], [5.674, 0.489, 21.088], [0.424, 4.621, 20.805], [9.174, 1.851, 22.568], [3.987, 6.0, 16.904], [2.173, 1.856, 22.575], [3.924, 3.152, 22.199], [5.674, 1.853, 22.565], [0.449, 6.658, 18.47], [7.583, 7.134, 18.5], [1.94, 6.173, 15.008], [2.174, 9.548, 22.612], [2.174, 4.301, 22.618], [9.281, 6.941, 15.576], [2.857, 9.446, 15.037], [9.17, 4.296, 22.617], [0.427, 9.875, 20.795], [3.916, 1.903, 20.612], [5.695, 3.334, 18.835], [2.172, 7.106, 22.559], [2.25, 0.629, 18.892], [7.422, 1.898, 20.61], [9.114, 5.83, 18.992], [3.894, 0.844, 16.798], [4.203, 3.474, 16.788], [7.126, 6.178, 16.801], [5.664, 4.715, 17.388], [8.742, 9.452, 15.623], [3.912, 7.151, 20.595], [1.66, 8.003, 14.344], [0.426, 8.398, 22.18], [5.676, 9.544, 22.607], [2.174, 0.494, 21.093], [7.424, 9.871, 20.789], [1.868, 8.181, 18.229], [0.642, 0.7, 16.783], [3.922, 9.876, 20.795], [2.272, 9.859, 17.066], [0.424, 3.151, 22.2], [3.893, 2.164, 18.389], [9.175, 7.101, 22.547], [0.453, 1.837, 18.437], [9.174, 5.732, 21.079], [2.174, 5.738, 21.084], [3.713, 7.2, 18.482], [5.657, 0.796, 18.928], [5.677, 4.298, 22.618], [2.977, 1.168, 12.78], [2.232, 5.805, 18.982], [5.672, 7.104, 22.546], [0.426, 1.903, 20.613], [7.424, 3.149, 22.196], [9.471, 2.872, 17.495], [7.317, 3.713, 16.848], [9.173, 9.542, 22.605], [2.216, 3.43, 14.987], [8.952, 4.775, 16.052], [9.176, 0.488, 21.088], [5.674, 6.186, 18.947], [7.422, 7.145, 20.591], [2.36, 4.597, 16.488], [4.146, 8.957, 17.705], [2.038, 3.135, 18.102], [9.202, 1.342, 15.585], [7.061, 7.868, 15.101], [7.258, 1.073, 16.819], [6.894, 8.662, 17.537], [4.346, 0.924, 14.434], [1.719, 4.533, 13.163], [0.861, 3.489, 11.366], [9.487, 8.094, 17.899]]}, "notes_on_the_results": {"known_limit": "Where our DFT code holds a lanthanide's 4f shell in the core, it uses pslibrary's PAW files with an added f projector. That projector was set by agreement with VASP, so a repeat in VASP isn't wholly independent. "}, "run_times": ["melt and quench of 2 cells with the learned potential PET-MAD, 64 runs (154 atoms): 2,827 to 5,290 s each on 4 vCPUs (AMD EPYC).", "r²SCAN relaxation in our DFT code, 128 runs (154 atoms): 116 to 854 s each on 16 vCPUs (AMD EPYC, Intel Xeon).", "HSE06 single point in our DFT code, 4 runs (154 atoms): 492 to 603 s each on 16 vCPUs (AMD EPYC)."]}